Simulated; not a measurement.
{"film": "CoAl", "face": "CoAl(110)", "precursor": "CoCl2", "co_reactants": ["Al(N(CH3)2)3", "H2"], "about": "A calculated cycle of thermal atomic layer deposition (ALD), in growth on one face of the film itself, so it says nothing of nucleation on another material. Its values are calculated, and use a measurement only where they say so. The precursor and the process may never have been tried, and volatility wasn't calculated. * marks an adsorbed species, (g) a gas and (s) a solid. Formulas show which atoms are joined, and no multiple bonds.", "caveat": "In rev-vdW-DF2's tests of this slab with Cl, CO and an adatom, a finer k-mesh than the energies' moved an energy of adsorption by up to 0.02 eV (0.8%), a wider cell (where the site was the same) by 0.006 eV (0.3%), and more held layers by 0.04 eV (1.9%), where the percentages are of those energies' mean size. The clean slab has no moment in rev-vdW-DF2, but r²SCAN+rVV10 has a magnetic state that is 41 meV an atom lower, which isn't used.", "series": ["Thermal ALD on CoAl(110) with Al(N(CH3)2)3 and then H2, in which the metal's precursor changes", "Thermal ALD on CoAl(110) from CoCl2, in which the co-reactant changes", "Thermal ALD from CoCl2 and Al(N(CH3)2)3 and then H2, in which the film or its face changes"], "conditions": "CoCl2 at 10 Pa for 2 s, then Al(N(CH3)2)3 at 100 Pa for 10 s, then H2 at 100 Pa for 10 s, each followed by 5 s in vacuum. Single CoCl2 units are in equilibrium with larger molecules, which are taken to land as such units with no barrier. Single Al(N(CH3)2)3 units are in equilibrium with larger molecules, which are taken to land as such units with no barrier.", "method": {"slab": "The slab was cut from the crystal at rev-vdW-DF2's lattice (a = 2.839 Å), and is 6.2 Å thick, with its lowest 50% of atoms held and Al and Co outermost. It's the face that NiAl and RhAl have lowest in rev-vdW-DF2, and its surface energy is 5% above that of CoAl's own lowest, (210), at the middle of the film's range of chemical potentials.", "dft": "Plane-wave PAW DFT in our DFT code. Each adsorbed fragment and each step was calculated alone on a slab about 11 to 14 Å wide. Learned potentials proposed poses and paths, and rev-vdW-DF2 gave the structures and the adsorbates' harmonic vibrations. r²SCAN+rVV10, optB88-vdW and RPBE are single points on those. optB88-vdW is close kin to rev-vdW-DF2, so their agreement shows little. RPBE has no dispersion, and can leave a molecule unbound on those structures, which acts as a false barrier to its landing, so its kinetics means little for bulky precursors. r²SCAN+rVV10 would make this slab a magnet, so for states with a moment it ran without spin, and rev-vdW-DF2's change with spin was added. ", "network": "The steps were listed by rule: the loss of each ligand, the scissions of small fragments, chosen transfers of H and of ligands, and the ways to volatile products. A step outside that list may be faster. A metal complex or silane that any of our cycles doses is taken only in the pose in which it lands, even where a step makes it on the face. Some have a form that is lower by 0.2 to about 2 eV, so such a step can be far too slow. A larger ligand breaks down only by the one or two routes that a rough search with the learned potential PET-MAD found easiest, and takes H in one order. That choice matters: for one Ru precursor, adding other cycles' carbon fragments cut the growth 7 to 600 times, and the precursor's own deposition thousands of times. The co-reactant by itself runs on all this cycle's steps, which depend on the precursor's ligands, so its own deposit, and whether growth counts as self-limited, can differ greatly between cycles on one face.", "rates": "Harmonic transition-state theory, on the adsorbates' own modes less a saddle's lowest, with those under 50 cm⁻¹ raised to that, and ideal gases with their full entropy. There's no tunnelling, and equivalent paths count once. Diffusion and a molecule's landing in its adsorbed state are assumed to have no barrier. An atom joins or leaves a solid, with no barrier, as a bare adatom. On a flat face a lone one usually lies well above the solid, so the last ligand may leave more easily at a real step or island. A metal atom can also do so with one of the face's O, as at a kink, and in a further run with one halogen. Either can give etching, which may or may not be real. Where DFT's layers of a compound film's own elements, or of Al or Zn, gather into islands, atoms also pass straight between those and the solids, which can speed etching as well as growth, though a step's values are a lone adatom's. Other atoms first have to leave theirs.", "simulation": "Our own mean-field rate equations, with 15 sites a nm² and nothing fitted to measurements, ran from the clean face for up to 100 cycles. Residues can go on building up for thousands, so even a growth that isn't marked as still changing may later fall, or stop. By-products never return, one with a metal, Si or B but no C or H leaves no faster than its vapour pressure in that functional allows (where it isn't also a reactant, and the calculated solids and 100 Pa of O2 can make it up; RPBE's is often many powers of ten above the others', and can give false etching), and the face keeps its structure. In a cycle, residues stay on top and block the face, and a solid that their chemical potentials favour is only noted. The precursor was also run by itself, on the steps that all its cycles on this face share, and once more with its metal's carbides, nitrides, oxides and phosphides free to grow and one atomic layer of the film within reach. Any carbon of its own can also become graphite, with no barrier, in a third such run, and in no other. In those three its own O, and its N except on a nitride, are crowded as its other fragments are. No other solid has a surface of its own, so the model can miss the growth of an oxide that ends a real window. The cycles ended sooner only where they repeated exactly, or were very slow to integrate. Any others are marked as still changing if their deposit varied by over 5% plus 0.005 atoms a nm² in the last 30, unless they swing. A swing's mean can depend on the time steps. The metal and each calculated compound of the film's two elements can grow, with no barrier to nucleation or to mixing, though a bare metal atom reaches a compound only through its pure solid, and one atomic layer of the earlier film can react in each cycle, or in the whole of a reactant's run by itself. Many windows rest on that depth. Bare foreign adatoms that are under 1e-20 a site name no solid, unless the face also holds islands of them, or bare carbon chains.", "crowding": "A fragment's binding weakens as in DFT's layers of it, or of one with the same two or more atoms other than H, and steeply beyond the densest, which a small cell can make too sharp for a large ligand. Any other, and NH3, is raised by the layer's spreading pressure times its van der Waals footprint, and if it's volatile by at most its binding. Any attraction in DFT's layers is left out, unless single atoms gather into islands. A gas with a calculated vapour pressure counts as volatile above 1e-4 Pa, a sharp switch that can itself start or stop the growth. Only this cycle's own layers lend their curves, so another cycle on this face may crowd the same fragment differently. A molecule that may lie on top of the layer takes almost no room, so one that evaporates slowly can pile up past a layer. A metal complex's saddle is raised as its reactants are, and any other by the mean of its two sides. There are no hydrogen bonds between unlike species, so NH3 and H2O are hindered too much. In 5678 of our rev-vdW-DF2 calculations of a fragment or a saddle in a layer of another, made after this rule was chosen, the mean rise was 0.52 eV, and 0.80 eV by this rule, whose mean error was 0.50 eV (77% of the rises' mean size). 40% of those layers were of O, CO, Cl or F, and 75% on pure metals. A full layer can jam, since a step's products need their whole size in it, which can give a false lack of growth. Growth can be very sensitive to those sizes: making one residue 7% smaller cut one cycle's a hundredfold, and giving fragments that differ only in H their own sizes, in place of one, moved some onsets by over 200 K, in several functionals alike. The model also assumes that H crowds only H, that bare metal atoms crowd only each other, that a co-reactant's own O, N, halogen, Si, B, Al or Zn species crowd only each other (but for O beside a halide or oxide precursor), and that all the rest crowd each other. In DFT's layers those groups do crowd each other. The assumption stands in for a real layer's defects and for reactions on top of it, so the groups' amounts can add up to more than a real face holds. One further run has a single group. Where a layer was calculated in two cells, and its lone fragment binds more strongly in the wider one than in the narrower, that gain is left out, as is any smaller repulsion."}, "checks_against_measurements": ["This model missed our pass mark against published processes (70% of each outcome right, and temperatures within 50 K, better than guessing their median and 75% in order). So did an earlier version, whose cases guided its changes. It ran at its own doses, on flat faces, and is fitted to no case, but wasn't built blind to any. Growth counted, self-limited or not, at any temperature that the paper tried, unless one foreign solid stayed favoured. The figures are rev-vdW-DF2's. Its new cases are too few for a pass. Of 6 processes that grew the metal, it grew it in 3, but all of those are just old cases with one more dose. In 6 that grew an oxide or a nitride, it grew no metal, but nothing else either. For 7 precursors, its temperatures of decomposition were a mean 219 K from the published ones (42% of the absolute temperature; +162 K with its sign), or 120 K (23%; +40 K) if their carbon can become graphite, against 85 K for guessing their median. Many of the published ones are only upper bounds, and one is disputed. On the old cases, which are no test of the changes, it grew the metal in 19 of the 24 that did (RPBE in 4, and rev-vdW-DF2 in 2 if every adsorbate crowds every other), and wrongly in 3 of the 11 that didn't. It was off by 78 K (16%; +58 K) in 18 lowest reported temperatures of growth, against 47 K for guessing, and by 267 K (50%; +255 K) in 8 of decomposition, or 126 K (24%; +37 K) with graphite, against 86 K. Temperatures outside 50 to 650 °C count as those ends, and without graphite 9 of the 15 precursors didn't decompose below 650 °C. Most of the processes that grew the metal burn the ligands of Ru, Rh or Ir, and none confirms the model's growth from a chloride, or of a silicide or an aluminide.", "Against the tabulated enthalpies of 26 whole reactions of 12 precursors (halides, carbonyls and RuO₄), for each molecule of precursor, the mean absolute error was 1.57 eV (47% of the mean size) in rev-vdW-DF2, 1.59 (47%) in r²SCAN+rVV10, 1.94 (57%) in optB88-vdW and 1.76 (52%) in RPBE. Every one was too far uphill in every method, so the methods' spread doesn't show this error. VASP repeated three of them in all but RPBE, and was a further 0.05 to 0.36 eV uphill (2% to 13% of the error). In rev-vdW-DF2, 93 differences between them of over 0.3 eV (5.1 on average) were 15% off, and 95% had the right sign. So rev-vdW-DF2 missed our pass mark (0.5 eV and 15%). For 3 that burn two precursors' ligands, the mean absolute error was 5.53 eV (8.9% of the mean size) in rev-vdW-DF2, 4.46 (7.1%) in r²SCAN+rVV10, 5.67 (9.1%) in optB88-vdW and 4.88 (7.8%) in RPBE. So rev-vdW-DF2 missed our pass mark (the same).", "Against 15 barriers of small molecules on Ru, Rh, Ir and NiAl, derived from measurements (three are those of functionals that match molecular beams, one of them RPBE), the mean absolute error was 0.41 eV (46% of the mean size) in rev-vdW-DF2, 0.50 (55%) in r²SCAN+rVV10, 0.35 (39%) in optB88-vdW and 0.16 (18%) in RPBE. On average rev-vdW-DF2 put the 7 from the gas 0.56 eV (77%) too low, the 5 splittings on the surface 0.29 eV (31%) too low and the 3 recombinations 0.28 eV (22%) too high. In rev-vdW-DF2, 29 differences between them of over 0.2 eV (0.87 on average) were 58% off, and 86% had the right sign. So rev-vdW-DF2 missed our pass mark (0.2 eV and 25%, with differences under 50% off and 85% right in sign). RPBE met it. Trends between faces are barely tested. No measured case had a halogen, a precursor or a large ligand, or was on Mo or a silicide.", "Against 9 binding energies of H, O and small molecules on Ru, Rh and Ir, derived from measurements, the mean absolute error was 0.33 eV (29% of the mean size) in rev-vdW-DF2, 0.49 (43%) in r²SCAN+rVV10, 0.33 (29%) in optB88-vdW and 0.29 (25%) in RPBE. In rev-vdW-DF2, all of them were too strong. RPBE's error is mostly that of NH₃ and two alkanes, which it binds too weakly or not at all. In rev-vdW-DF2, 7 differences between them of over 0.2 eV (0.61 on average) were 25% off, and 100% had the right sign. So rev-vdW-DF2 missed our pass mark (0.2 eV and 25%, with differences under 50% off and 85% right in sign). Trends between faces are barely tested. No measured case had a halogen, a precursor or a large ligand, or was on Mo or a compound."], "this_network": {"fragments": 65, "steps": {"with a saddle": 101, "with no saddle on their lowest proposed path": 3, "with an estimated top": 2, "dropped, since a fragment of theirs falls apart by itself": 1}, "layers": 16}, "how_steps_are_given": "Each functional's list is the reaction energy and the barrier (electronic, in eV), and log10 of the rate constant per second at 200, 300 and 400 °C. All are for the bare face, and count from reactants that lie apart, so crowding changes them. A rate is the constant times each reactant's coverage, and a landing's is for one site at its dose's pressure. The bonds and the prefactor are rev-vdW-DF2's, and the prefactor goes with the electronic barrier at 300 °C. The lists of fastest steps rank only scissions, chosen transfers and desorption, and not additions or most other reverse steps, which may be faster.", "cycle": {"simulation": "rev-vdW-DF2's at 175 °C", "outcome": "self-limited growth; a dose converts or removes nearly all of the main solid within reach, so the amounts may depend on that assumed depth", "its last cycle's balance for each Co atom, to two figures, without traces but with side reactions, which an endless supply of gas can make huge": "0.86 [Al(N(CH3)2)3]2(g) + 0.16 Al(N(CH3)2)3(g) + 0.46 [CoCl2]2(g) + 0.079 CoCl2(g) → CoAl(s) + 0.24 Al(N(CH3)2)2Cl(g) + 0.14 Al(N(CH3)2)Cl2(g) + 0.49 AlCl3(g) + 4.8 CH3NCH2(g) + 0.17 HCN(g) + 2.5 H2(g) + 0.17 CH4(g)", "route": "One closed route along that cycle's net flows, for one unit of CoAl. Others run beside it, so its net reaction needn't be the balance. On balance this route takes up no H2.", "net": {"reaction": "5/6 [Al(N(CH3)2)3]2(g) + 1/2 [CoCl2]2(g) → CoAl(s) + 2/3 AlCl3(g) + 5 CH3NCH2(g) + 5/2 H2(g)", "electronic energy, and free energy at 200, 300 and 400 °C with each gas at 1 bar, in eV": {"rev-vdW-DF2": [4.89, -0.96, -1.98, -3.01], "r²SCAN+rVV10": [6.32, 0.47, -0.55, -1.57], "optB88-vdW": [5.27, -0.58, -1.6, -2.63], "RPBE": [3.1, -2.75, -3.78, -4.8]}, "agreement": "The functionals agree on the sign at 300 °C, where they differ by up to 3.23 eV, or 163% of its mean size.", "by_other_methods": {"about": "Enthalpy at 298 K, partly from measurement. The gases and the solid's free atoms are in each method, in Gaussians, with rev-vdW-DF2's vibrations. The atoms condense by their elements' measured enthalpies of sublimation (CRC Handbook, 2000), and a compound forms from its elements in rev-vdW-DF2. It has no spin–orbit coupling, whose lowering of a heavy atom would put deposition further downhill. No rate or simulation uses it. Against the tabulated enthalpies of 12 reductions of gaseous halides and oxides by H₂, the mean absolute error was 0.46 eV (20% of the mean size) in ωB97M-V, 0.55 (23%) in ωB97M(2) and 0.35 (15%) in CCSD(T). So ωB97M-V missed our pass mark (0.5 eV and 15%). On the 26 reactions by which the slabs' methods were checked, the mean absolute error was 0.72 eV (21% of the mean size) in ωB97M-V, 0.85 (25%) in ωB97M(2) and 0.32 (9.4%) in CCSD(T). On the 3 that burn ligands, the mean absolute error was 1.68 eV (2.7% of the mean size) in ωB97M-V, 1.68 (2.7%) in ωB97M(2) and 0.32 (2.1%) in CCSD(T) (on the 1 that gave a value). No scored case had Rh or Ir. The double hybrid ωB97M(2) can break down on Ni and Co complexes: it gives 4.0 eV for Ni(CO)4 → Ni + 4 CO, over twice CCSD(T)'s 1.9. No scored case had Co.", "enthalpy_at_25_°C_eV": {"ωB97M-V": 5.28, "ωB97M(2)": 5.3}}}, "doses": [{"dose": "CoCl2", "sum": "2/3 CoAl(s) + 1/2 [CoCl2]2(g) → 5/3 Co(s) + 2/3 AlCl3(g)", "steps": [{"step": "[CoCl2]2(g) → 2 CoCl2*", "times": "1/2", "rev-vdW-DF2": [-4.54, 0.0, 3.7, 3.6, 3.3], "r²SCAN+rVV10": [-3.42, 0.0, 3.7, 3.5, 2.7], "optB88-vdW": [-4.41, 0.0, 3.7, 3.6, 3.1], "RPBE": [-2.47, 0.0, 3.1, 1.4, 0.1]}, {"step": "CoCl2* → CoCl* + Cl*", "note": "Its lowest proposed path had no saddle. Any further barrier is the height of a pose on that path over the lowest one.", "rev-vdW-DF2": [-0.54, 0.06, 13.0, 13.1, 13.1], "r²SCAN+rVV10": [11.3, 11.8, 12.2], "optB88-vdW": [-0.54, 0.02, 13.0, 13.1, 13.1], "RPBE": [-0.81, 0.0, 13.0, 13.1, 13.1], "log10_prefactor": 13.6}, {"step": "CoCl* → Co* + Cl*", "rev-vdW-DF2": [-0.03, 0.44, 7.5, 8.4, 8.9], "r²SCAN+rVV10": [-0.05, 0.41, 7.9, 8.6, 9.2], "optB88-vdW": [0.03, 0.47, 7.2, 8.1, 8.7], "RPBE": [0.27, 0.76, 4.2, 5.6, 6.6], "bonds_at_the_saddle": "Co–Cl 2.59 Å", "log10_prefactor": 12.2}, {"step": "Co* → Co(s)", "note": "r²SCAN+rVV10's energy is left out, since the adatom's borrowed change with spin wouldn't cancel against the solid's own. That functional's simulation still uses it.", "reaction_energy_eV": {"rev-vdW-DF2": -0.96, "optB88-vdW": -0.91, "RPBE": -0.7}}, {"step": "CoAl(s) → Co(s) + Al*", "times": "2/3", "reaction_energy_eV": {"rev-vdW-DF2": 0.65, "r²SCAN+rVV10": 0.53, "RPBE": 0.77}}, {"step": "Al* + Cl* → AlCl*", "times": "2/3", "rev-vdW-DF2": [-0.5, 0.47, 8.1, 9.0, 9.6], "r²SCAN+rVV10": [-0.5, 0.58, 6.9, 8.0, 8.8], "optB88-vdW": [-0.57, 8.6, 9.4, 9.9], "RPBE": [-0.92, 0.36, 9.2, 9.9, 10.4], "bonds_at_the_saddle": "Al–Cl 2.60 Å", "log10_prefactor": 13.1}, {"step": "AlCl* + Cl* → AlCl2*", "times": "2/3", "rev-vdW-DF2": [0.33, 0.52, 7.3, 8.3, 9.0], "r²SCAN+rVV10": [0.38, 0.6, 6.4, 7.6, 8.3], "optB88-vdW": [0.27, 0.48, 7.8, 8.7, 9.3], "RPBE": [0.22, 0.45, 8.1, 8.9, 9.5], "bonds_at_the_saddle": "Al–Cl 2.54 Å", "log10_prefactor": 12.9}, {"step": "AlCl2* + Cl* → AlCl3*, with no saddle by assumption", "times": "2/3", "note": "Many starts of AlCl3* fell apart as they relaxed on the learned potential PET-MAD, so the simulation lets it split and rejoin with no saddle, beside any path that has one. DFT didn't test that.", "reaction_energy_eV": {"rev-vdW-DF2": 0.4, "r²SCAN+rVV10": 0.63, "optB88-vdW": 0.3, "RPBE": 0.29}}, {"step": "AlCl3* → AlCl3(g)", "times": "2/3", "rev-vdW-DF2": [1.95, 1.95, -3.9, -0.4, 2.0], "r²SCAN+rVV10": [2.07, 2.07, -5.1, -1.5, 1.1], "optB88-vdW": [1.96, 1.96, -4.0, -0.5, 1.9], "RPBE": [0.97, 0.97, 6.6, 8.2, 9.3], "log10_prefactor": 16.7}]}, {"dose": "Al(N(CH3)2)3", "sum": "5/3 Co(s) + 5/6 [Al(N(CH3)2)3]2(g) → 5/3 CoAl(s) + 5 CH3NCH2(g) + 5/2 H2(g)", "steps": [{"step": "[Al(N(CH3)2)3]2(g) → 2 Al(N(CH3)2)3*", "times": "5/6", "rev-vdW-DF2": [-3.2, 0.0, 4.7, 4.6, 4.3], "r²SCAN+rVV10": [-3.2, 0.0, 4.7, 4.6, 4.5], "optB88-vdW": [-3.31, 0.0, 4.7, 4.6, 4.5], "RPBE": [-0.5, 0.0, -2.1, -4.4, -5.9]}, {"step": "Al(N(CH3)2)3* → Al(N(CH3)2)2* + N(CH3)2*", "times": "5/3", "rev-vdW-DF2": [-0.09, 0.47, 7.0, 7.8, 8.5], "r²SCAN+rVV10": [-0.2, 0.21, 9.7, 10.1, 10.4], "optB88-vdW": [0.05, 0.6, 5.6, 6.7, 7.5], "RPBE": [0.04, 0.65, 5.1, 6.3, 7.1], "bonds_at_the_saddle": "Al–N 2.27 Å", "log10_prefactor": 12.0}, {"step": "Al(N(CH3)2)2* → Al(N(CH3)2)* + N(CH3)2*", "times": "5/3", "rev-vdW-DF2": [0.07, 0.61, 7.5, 8.6, 9.3], "r²SCAN+rVV10": [-0.19, 0.44, 9.3, 10.0, 10.6], "optB88-vdW": [0.17, 0.65, 7.0, 8.2, 9.0], "RPBE": [-0.06, 0.51, 8.6, 9.5, 10.1], "bonds_at_the_saddle": "Al–N 2.43 Å", "log10_prefactor": 13.9}, {"step": "N(CH3)2* → CH3NCH2* + H*", "times": "5", "rev-vdW-DF2": [-0.84, 0.3, 11.0, 11.4, 11.7], "r²SCAN+rVV10": [-1.0, 0.29, 11.1, 11.5, 11.8], "optB88-vdW": [-0.68, 0.38, 10.1, 10.7, 11.1], "RPBE": [-0.7, 0.38, 10.2, 10.7, 11.1], "bonds_at_the_saddle": "C–H 1.48 Å", "log10_prefactor": 14.1}, {"step": "CH3NCH2* → CH3NCH2(g)", "times": "5", "rev-vdW-DF2": [2.0, 2.0, -3.0, 0.7, 3.3], "r²SCAN+rVV10": [2.35, 2.35, -6.7, -2.4, 0.6], "optB88-vdW": [1.88, 1.88, -1.7, 1.8, 4.2], "RPBE": [0.94, 0.94, 8.4, 10.0, 11.2], "log10_prefactor": 18.3}, {"step": "2 H* → H2*, with no saddle by assumption", "times": "5/2", "note": "Many starts of H2* fell apart as they relaxed on the learned potential PET-MAD, so the simulation lets it split and rejoin with no saddle, beside any path that has one. DFT didn't test that.", "reaction_energy_eV": {"rev-vdW-DF2": 1.43, "r²SCAN+rVV10": 1.67, "optB88-vdW": 1.3, "RPBE": 1.2}}, {"step": "H2* → H2(g)", "times": "5/2", "rev-vdW-DF2": [0.04, 0.04, 11.6, 11.5, 11.4], "r²SCAN+rVV10": [0.04, 0.04, 11.7, 11.6, 11.5], "optB88-vdW": [0.05, 0.05, 11.5, 11.4, 11.3], "RPBE": [0.0, 0.0, 12.1, 11.9, 11.8], "log10_prefactor": 11.9}, {"step": "Al(N(CH3)2)Cl* → AlCl* + N(CH3)2*", "times": "5/3", "rev-vdW-DF2": [0.18, 0.56, 6.7, 7.7, 8.4], "r²SCAN+rVV10": [-0.02, 0.4, 8.5, 9.2, 9.6], "optB88-vdW": [0.28, 0.63, 6.0, 7.2, 7.9], "RPBE": [0.33, 0.73, 5.0, 6.3, 7.2], "bonds_at_the_saddle": "Al–N 2.40 Å", "log10_prefactor": 12.7}, {"step": "AlCl* → Al* + Cl*", "times": "5/3", "rev-vdW-DF2": [0.5, 0.98, 2.1, 3.9, 5.1], "r²SCAN+rVV10": [0.5, 1.08, 0.9, 2.9, 4.3], "optB88-vdW": [0.57, 1.0, 1.8, 3.7, 5.0], "RPBE": [0.92, 1.28, -1.2, 1.2, 2.8], "bonds_at_the_saddle": "Al–Cl 2.60 Å", "log10_prefactor": 12.4}, {"step": "Al(N(CH3)2)* + Cl* → Al(N(CH3)2)Cl*", "times": "5/3", "rev-vdW-DF2": [-0.04, 0.44, 7.9, 8.7, 9.3], "r²SCAN+rVV10": [0.14, 0.51, 7.2, 8.1, 8.8], "optB88-vdW": [-0.15, 0.41, 8.2, 9.0, 9.5], "RPBE": [0.07, 0.45, 7.8, 8.7, 9.3], "bonds_at_the_saddle": "Al–Cl 2.63 Å", "log10_prefactor": 12.6}, {"step": "Co(s) + Al* → CoAl(s)", "times": "5/3", "reaction_energy_eV": {"rev-vdW-DF2": -0.65, "r²SCAN+rVV10": -0.53, "RPBE": -0.77}}]}]}, "competing_reactions": {"fastest_steps_of_each_reactant_and_ligand": {"CoCl2*": [{"step": "CoCl2* → CoCl* + Cl*", "values": "as above"}, {"step": "CoCl2* + Al* → AlCl* + CoCl*", "note": "Its top is the highest of several saddles.", "rev-vdW-DF2": [-1.04, 0.05, 12.3, 12.4, 12.4], "r²SCAN+rVV10": [0.11, 11.6, 11.8, 12.0], "optB88-vdW": [0.02, 12.5, 12.6, 12.6], "RPBE": [-1.73, 0.0, 13.0, 13.1, 13.1], "bonds_at_the_saddle": "Co–Cl 2.16 Å, Cl–Al 3.11 Å", "log10_prefactor": 12.8}, {"step": "Al(N(CH3)2)2* + CoCl2* → Al(N(CH3)2)2Cl* + CoCl*", "rev-vdW-DF2": [-0.56, 0.5, 7.7, 8.6, 9.3], "r²SCAN+rVV10": [6.4, 7.5, 8.3], "optB88-vdW": [-0.72, 8.5, 9.2, 9.8], "RPBE": [-0.9, 0.41, 8.6, 9.4, 9.9], "bonds_at_the_saddle": "Co–Cl 2.65 Å, Al–Cl 2.43 Å", "log10_prefactor": 13.0}, {"step": "CoCl2* → CoCl2(g)", "rev-vdW-DF2": [3.05, 3.05, -14.4, -8.9, -5.1], "r²SCAN+rVV10": [2.42, 2.42, -7.7, -3.4, -0.4], "optB88-vdW": [2.95, 2.95, -13.3, -8.0, -4.3], "RPBE": [1.76, 1.76, -0.7, 2.4, 4.6], "log10_prefactor": 17.9}], "Al(N(CH3)2)3*": [{"step": "Al(N(CH3)2)3* → Al(N(CH3)2)2* + N(CH3)2*", "values": "as above"}, {"step": "Al(N(CH3)2)3* + CoCl2* → Al(N(CH3)2)3Cl* + CoCl*", "rev-vdW-DF2": [0.03, 0.88, 2.7, 4.3, 5.5], "r²SCAN+rVV10": [-0.02, 0.1, 2.3, 3.8], "optB88-vdW": [0.02, 0.84, 3.0, 4.7, 5.8], "RPBE": [0.12, 0.72, 4.3, 5.7, 6.7], "bonds_at_the_saddle": "Co–Cl 2.69 Å, Al–Cl 2.80 Å", "log10_prefactor": 12.1}, {"step": "Al(N(CH3)2)3* → Al(N(CH3)2)3(g)", "rev-vdW-DF2": [2.55, 2.55, -7.6, -3.0, 0.2], "r²SCAN+rVV10": [2.65, 2.65, -8.7, -3.9, -0.6], "optB88-vdW": [2.67, 2.67, -8.9, -4.0, -0.7], "RPBE": [0.68, 0.68, 12.3, 13.1, 13.1], "log10_prefactor": 19.4}], "H2*": [{"step": "H2* → H2(g)", "values": "as above"}, {"step": "H2* → 2 H*", "rev-vdW-DF2": [-1.43, 0.07, 10.5, 10.5, 10.6], "r²SCAN+rVV10": [-1.67, 0.01, 11.1, 11.1, 11.1], "optB88-vdW": [-1.3, 0.08, 10.3, 10.4, 10.5], "RPBE": [-1.2, 0.15, 9.6, 9.8, 10.0], "bonds_at_the_saddle": "H–H 0.76 Å", "log10_prefactor": 11.1}, {"step": "H2* + Cl* → HCl* + H*", "note": "Its top isn't a converged saddle, but is held where a learned potential's was.", "rev-vdW-DF2": [0.59, -3.0, -0.7, 0.8], "r²SCAN+rVV10": [0.64, 1.32, -2.9, -0.7, 0.9], "optB88-vdW": [0.64, 1.42, -3.9, -1.5, 0.2], "RPBE": [1.45, -4.2, -1.8, 0.0], "log10_prefactor": 11.0}], "N(CH3)2*": [{"step": "N(CH3)2* → CH3NCH2* + H*", "values": "as above"}]}, "the_precursor_alone": {"about": "One dose and purge of the precursor on the clean face at 400 °C, in rev-vdW-DF2's simulation.", "gases_given_off_less_taken_up_per_nm2": {"CoCl2(g)": -19, "Cl2(g)": 12, "AlCl3(g)": 7.5, "[CoCl2]2(g)": -4.4}, "left_on_each_nm2": {"Cl*": 8.8, "Co*": 0.31}, "doubt": "For its gases to leave at 400 °C, the model's crowding has to weaken their binding: Cl2's by at least 2.5 eV. On a real face they may stay, or react in another way.", "one_of_its_routes": "CoCl2(g) → Co(s) + Cl2(g)", "steps": [{"step": "CoCl2(g) → CoCl2*", "rev-vdW-DF2": [-3.05, 0.0, 1.3, 2.7, 3.5], "r²SCAN+rVV10": [-2.42, 0.0, 2.1, 3.2, 3.7], "optB88-vdW": [-2.95, 0.0, 1.7, 3.0, 3.6], "RPBE": [-1.76, 0.0, 3.7, 3.8, 3.8]}, {"step": "CoCl2* → CoCl* + Cl*", "values": "as above"}, {"step": "CoCl* → Co* + Cl*", "values": "as above"}, {"step": "2 Cl* → Cl2(g)", "note": "No minimum was found for Cl2*, whose pieces stand for it.", "rev-vdW-DF2": [4.8, 4.8, -34.6, -25.8, -19.7], "r²SCAN+rVV10": [5.37, 5.37, -40.6, -30.8, -23.9], "optB88-vdW": [4.77, 4.77, -34.2, -25.5, -19.4], "RPBE": [3.88, 3.88, -24.8, -17.8, -12.8], "log10_prefactor": 16.4}, {"step": "Co* → Co(s)", "values": "as above"}]}, "by_thermodynamics": {"about": "Each reactant's most favourable overall reaction by itself or with the film, whatever its rate, among the calculated solids and this network's gases, by rev-vdW-DF2's free energy at 300 °C.", "CoCl2": {"reaction": "4/3 CoAl(s) + [CoCl2]2(g) → 4/3 AlCl3(s) + 10/3 Co(s)", "electronic energy, and free energy at 200, 300 and 400 °C with each gas at 1 bar, in eV": {"rev-vdW-DF2": [-5.51, -4.16, -3.89, -3.63], "r²SCAN+rVV10": [-5.02, -3.66, -3.4, -3.13], "optB88-vdW": [-5.7, -4.35, -4.08, -3.82], "RPBE": [-3.3, -1.94, -1.68, -1.41]}, "agreement": "The functionals agree on the sign at 300 °C, where they differ by up to 2.40 eV, or 74% of its mean size."}, "Al(N(CH3)2)3": {"reaction": "4 CoAl(s) + [Al(N(CH3)2)3]2(g) → 6 AlN(s) + 4 Co(s) + 3 C(s) + 9 CH4(g)", "electronic energy, and free energy at 200, 300 and 400 °C with each gas at 1 bar, in eV": {"rev-vdW-DF2": [-13.83, -19.33, -20.3, -21.26], "r²SCAN+rVV10": [-15.72, -21.23, -22.2, -23.15], "optB88-vdW": [-14.72, -20.23, -21.2, -22.15], "RPBE": [-13.42, -18.93, -19.9, -20.85]}, "agreement": "The functionals agree on the sign at 300 °C, where they differ by up to 2.30 eV, or 11% of its mean size."}, "H2": "none"}, "decomposition_in_the_gas": {"method": "Single points in Gaussian bases in our DFT code, on PBE0-D3(BJ) structures, for the single steps that a search with the learned potential OrbMol-v2 found likeliest. Saddles have transition-state theory's rates, and bonds that break without one a ceiling, from rejoining at every collision. The rates are for 10 Pa of the vapour in 100 Pa of N2, and are forward ones alone, so less is lost where the products rejoin. Surfaces, chains and routes of several steps aren't counted, and can be far faster. Against 5 measured rates of silanes' and aluminium alkyls' eliminations at high pressure, the rates were off by a mean factor of 18.1 in ωB97M-V, 19.8 in PBE0-D3(BJ) and 86.0 in r²SCAN-D4. As free-energy barriers, in ωB97M-V, 8 differences between them of over 0.2 eV (0.68 on average) were 29% off, and 100% had the right sign. So ωB97M-V missed our pass mark (tenfold, with differences under 50% off and 85% right in sign). No transition metal's rate was checked, nor the slowing at low pressure. These rates aren't in the simulation.", "CoCl2": {"fastest_at_400_°C": "CoCl2 → CoCl + Cl", "doubts": ["The splitting of Co2Cl4 isn't counted as decomposition. In ωB97M-V, under 0.1% of the formula units in 10 Pa are single CoCl2 at 100 °C, and 99.2% at 400 °C. The total lacks their reactions with each other, and the oligomers' own channels."], "log10 of a ceiling on the calculated channels' forward rate per second at 200, 300 and 400 °C": {"ωB97M-V": [-34.8, -26.1, -20.5], "PBE0-D3(BJ)": [-35.9, -26.8, -21.1], "r²SCAN-D4": [-36.8, -27.6, -21.7], "ωB97M(2)": [-34.3, -25.6, -20.1], "CCSD(T)": [-36.7, -27.6, -21.9]}}, "Al(N(CH3)2)3": {"fastest_at_400_°C": "Al(N(CH3)2)3 → AlH(N(CH3)2)2 + CH3NCH2", "doubts": ["These are the rates of the route through single Al(N(CH3)2)3 alone, and neither the vapour's rate nor a ceiling on it: at 300 °C it's mostly oligomers, which may decompose far faster by themselves.", "Some of these results are doubtful; see the notes after them."], "log10 of the calculated channels' forward rate per second at 200, 300 and 400 °C": {"ωB97M-V": [-10.5, -5.0, -1.2], "PBE0-D3(BJ)": [-9.6, -4.3, -0.5], "r²SCAN-D4": [-8.3, -3.2, 0.4], "ωB97M(2)": [-10.5, -5.0, -1.2], "CCSD(T)": [-10.8, -5.3, -1.4]}, "notes_on_the_results": {"doubts": ["The splitting of Al2(N(CH3)2)6 isn't counted as decomposition. In ωB97M-V, under 0.1% of the formula units in 10 Pa are single Al(N(CH3)2)3 at 100 °C, and 16.8% at 400 °C. The total lacks their reactions with each other, and the oligomers' own channels."]}}, "H2": {"fastest_at_400_°C": "H2 → 2 H", "log10 of a ceiling on the calculated channels' forward rate per second at 200, 300 and 400 °C": {"ωB97M-V": [-39.8, -31.6, -25.8], "PBE0-D3(BJ)": [-38.0, -30.1, -24.5], "r²SCAN-D4": [-39.4, -31.3, -25.6], "ωB97M(2)": [-39.8, -31.6, -25.8], "CCSD(T)": [-40.2, -31.9, -26.1]}}}}, "simulated_growth": {"about": "Simulated every 25 °C. Growth is the metal's atoms a nm² in the last cycle, and counts from 0.15. It's unlimited, as in chemical vapour deposition, if it's over 30 or if a dose of the precursor by itself still deposits over a quarter as much after 200 to 1,900 s of it, on the shared steps, which lack any traps or routes that this cycle's add. That deposit may then still be changing, by tenfold or more. What one reactant deposits otherwise is named at about that share, and etching is a net loss of the metal. Such rates assume an endless supply of gas. Self-limited growth needn't be saturated, since the cycle may clear the residues that stop a reactant by itself. A window is where growth is self-limited, the metal's share of the deposit is within 9 at.% of the film's, the precursor doesn't go on depositing with its residues, and no foreign solid is named. One is named only if it's favoured at the end of every dose (in unlimited growth, of the precursor's), among the elements and the incomplete set of compounds, nearly all binary, that were calculated. The face also has to hold over one atom a nm² of each of its foreign elements, even if only in whole ligands, so a solid may be favoured within a window too. Of several, the one that gains most for each of its atoms is named, though another may be more stable. Wherever growth passed those tests as self-limited, up to five cycles were also run with the precursor's dose 100 times as long, and likewise with that of any co-reactant with Al or Zn. The precursor's part of a deposit is its metal, and that co-reactant's is all the rest. Unless that part was then under 4.5 atoms a nm², or under 7.5 times the usual growth, whole runs followed with the dose 10 and 100 times as long, and one that swings gives its mean. A rise from one length to the next is steep if each usual dose's length adds over 0.15 atoms a nm², and over a quarter of the usual growth. Growth doesn't count as self-limited where that part passes 45 atoms a nm² (80 for the precursor on a metal, with a co-reactant of Si or B, or with one of Al or Zn where the precursor alone deposits under 0.15) with or after a steep rise, even if it then levels off. Where the hundredfold dose gave under 45, but over 13.5 and over 22.5 times the usual growth, a dose 1,000 times as long was run too, which counts only if its own rise is steep. All those runs start from the clean face, which a longer dose can poison sooner, so a rise can be missed. The amounts are given up to 400 °C, and not for the further runs. All four functionals put every checked deposition from a halide, a carbonyl or RuO4 too far uphill, by about half of its enthalpy's mean size, so a lack of growth, or etching, may be false even where they agree.", "doubt": "For this halide the functionals may err downhill. rev-vdW-DF2's enthalpy of 1/2 [CoCl2]2(g) → Co(s) + Cl2(g) at 25 °C is 0.99 eV, 40% under ωB97M-V's 1.66 (which uses the metal's measured sublimation), and optB88-vdW's is near it. So their growth, above all by the precursor alone, may be false or begin too cold. Any metal from the precursor by itself grows at this compound face's rates, though it would soon cover the face, so such growth may be false. AlCl3 leaves as fast as its vapour pressure in the model allows at 50 °C in optB88-vdW. That rate is an upper bound, and the pressure can be several powers of ten off, so any etching, onset or end of growth there is unsure. In rev-vdW-DF2 CoCl2's dose is over 10,000 times its vapour pressure at 50 to 225 °C, so it would probably just condense there. The model doesn't let it, so any growth there may be false. In rev-vdW-DF2 at 175 to 400 °C a dose converts or removes nearly all of the main solid in the one layer within reach, so with a deeper reach it might go on. Near or below the simulated amounts of Cl*, DFT's layers rebuild the face or react, so their saturation is unsure, and a real face may go on reacting. Whether rev-vdW-DF2 has a window rests on which adsorbates are assumed to crowd each other.", "rev-vdW-DF2": {"outcomes": {"50 to 100 °C": "self-limited growth, off the film's composition, with solid C favoured", "125 to 150 °C": "self-limited growth, off the film's composition", "175 °C": "self-limited growth; a dose converts or removes nearly all of the main solid within reach, so the amounts may depend on that assumed depth", "200 °C": "unlimited growth, with solid CoCl2 favoured; a dose converts or removes nearly all of the main solid within reach, so the amounts may depend on that assumed depth", "225 to 350 °C": "unlimited growth, with solid C favoured; a dose converts or removes nearly all of the main solid within reach, so the amounts may depend on that assumed depth", "375 to 450 °C": "unlimited growth, off the film's composition; a dose converts or removes nearly all of the main solid within reach, so the amounts may depend on that assumed depth", "475 to 650 °C": "unlimited growth, off the film's composition; a dose converts or removes nearly all of the main solid within reach, so the amounts may depend on that assumed depth; the co-reactant by itself, from the clean face, goes on depositing its own metal"}, "°C": [100, 150, 200, 250, 300, 350, 400], "Co in a cycle": [9.5, 9.2, 34, 38, 37, 41, 54], "Al in a cycle": [0.029, 2.2, 34, 41, 41, 52, 100], "Co from the precursor alone": [0, 0, 0, 0.029, 0.38, 2.8, 12], "atoms from Al(N(CH3)2)3 alone, in one dose after a long exposure of the clean face": [0, 0.011, 0.0052, 0.011, 0.024, 0.27, 2.6]}, "r²SCAN+rVV10": {"°C": [100, 150, 200, 250, 300, 350, 400], "Co in a cycle": [9.3, 7.2, 32, 40, 38, 38], "Al in a cycle": [0, 0.089, 1.4, 32, 41, 42, 48], "Co from the precursor alone": [0, 0, 0, 0, 0, 0, 0], "atoms from Al(N(CH3)2)3 alone, in one dose after a long exposure of the clean face": [0, 0, 0.0073, 0.0095, 0.014, 0.088, 0.94], "still_changing_in_the_last_cycle": "175 °C"}, "optB88-vdW": {"outcomes": {"50 to 125 °C": "self-limited growth, off the film's composition, with solid C favoured", "150 °C": "self-limited growth, off the film's composition", "175 to 200 °C": "self-limited growth, with solid C favoured; a dose converts or removes nearly all of the main solid within reach, so the amounts may depend on that assumed depth", "225 to 325 °C": "unlimited growth, with solid C favoured; a dose converts or removes nearly all of the main solid within reach, so the amounts may depend on that assumed depth", "350 to 400 °C": "unlimited growth; a dose converts or removes nearly all of the main solid within reach, so the amounts may depend on that assumed depth", "425 to 475 °C": "unlimited growth, off the film's composition; a dose converts or removes nearly all of the main solid within reach, so the amounts may depend on that assumed depth", "500 to 650 °C": "unlimited growth, off the film's composition; a dose converts or removes nearly all of the main solid within reach, so the amounts may depend on that assumed depth; the co-reactant by itself, from the clean face, goes on depositing its own metal"}, "°C": [100, 150, 200, 250, 300, 350, 400], "Co in a cycle": [7.4, 6.1, 27, 34, 37, 39, 42], "Al in a cycle": [0, 0.57, 27, 35, 38, 43, 56], "Co from the precursor alone": [0, 0, 0, 0.0066, 0.065, 1.1], "atoms from Al(N(CH3)2)3 alone, in one dose after a long exposure of the clean face": [0, 0, 0, 0, 0.021, 0.046, 0.5]}, "RPBE": {"outcomes": {"50 to 175 °C": "no growth of CoAl", "200 to 625 °C": "self-limited growth, off the film's composition", "650 °C": "growth, off the film's composition; the deposit rises steeply with a longer dose of Al(N(CH3)2)3, to several layers"}, "°C": [100, 150, 200, 250, 300, 350, 400], "Co in a cycle": [0, 0.0078, 0.22, 0.26, 0.34, 0.95, 2.1], "Al in a cycle": [0, 0, 0, 0, 0, 0, 0], "Co from the precursor alone": [-0.088, 0, 0, 0, 0, 0, 0], "atoms a nm² in a cycle with longer doses of Al(N(CH3)2)3": {"225 °C": {"times as long": [1, 10, 100], "Co": [0.25, 2.8, 9.9], "Al": [0, 0.047, 4.3]}, "250 °C": {"times as long": [1, 10, 100], "Co": [0.26, 3.0, 12], "Al": [0, 0.094, 7.9]}, "275 °C": {"times as long": [1, 10, 100], "Co": [0.28, 3.2, 12], "Al": [0, 0.14, 7.7]}, "300 °C": {"times as long": [1, 10, 100], "Co": [0.34, 3.4, 12], "Al": [0, 0.19, 8.3]}, "325 °C": {"times as long": [1, 10, 100], "Co": [0.52, 3.7, 12], "Al": [0, 9.3]}, "350 °C": {"times as long": [1, 10, 100], "Co": [0.95, 3.8, 13], "Al": [0, 0.28, 9.7]}, "375 °C": {"times as long": [1, 10, 100], "Co": [1.7, 4.1, 13], "Al": [0, 0.37, 12]}}, "at_175_°C_where_the_cycles_give_no_growth": {"left_on_each_nm2": {"Cl*": 4.9, "Co*": 0.53, "H*": 0.1}, "most_limiting_step": "Al(N(CH3)2)3* → Al(N(CH3)2)2* + N(CH3)2*, in the dose and purge of Al(N(CH3)2)3. Its barrier on the bare face is 0.65 eV. Made ten times faster both ways, it raises the growth a few cycles later from 0.049 to 2.1, the most of 11 tried that pile up no residue. Over the last 20 of 200 more cycles the mean growth is 1.9 with that haste, and 0.049 without."}}, "rev-vdW-DF2, if every adsorbate crowds every other": {"50 °C": "no growth of CoAl, with solid AlCl3 favoured", "75 to 100 °C": "no growth of CoAl", "125 °C": "no growth of CoAl, with solid CoCl2 favoured", "150 to 250 °C": "no growth of CoAl", "275 °C": "unlimited growth, off the film's composition, with solid CoCl2 favoured", "300 to 650 °C": "unlimited growth, off the film's composition"}, "rev-vdW-DF2, if a metal atom can join or leave the film with one halogen, as at a kink": {"50 to 100 °C": "self-limited growth, off the film's composition, with solid C favoured", "125 to 150 °C": "self-limited growth, off the film's composition", "175 °C": "self-limited growth; a dose converts or removes nearly all of the main solid within reach, so the amounts may depend on that assumed depth", "200 °C": "unlimited growth, with solid CoCl2 favoured; a dose converts or removes nearly all of the main solid within reach, so the amounts may depend on that assumed depth", "225 to 350 °C": "unlimited growth, with solid C favoured; a dose converts or removes nearly all of the main solid within reach, so the amounts may depend on that assumed depth", "375 to 450 °C": "unlimited growth, off the film's composition; a dose converts or removes nearly all of the main solid within reach, so the amounts may depend on that assumed depth", "475 to 650 °C": "unlimited growth, off the film's composition; a dose converts or removes nearly all of the main solid within reach, so the amounts may depend on that assumed depth; the co-reactant by itself, from the clean face, goes on depositing its own metal"}}, "one_simulated_cycle": {"about": "Cycle 25 of rev-vdW-DF2's simulation at 175 °C, on each nm². Only the largest amounts are given.", "doses": [{"dose": "CoCl2", "gases_given_off_less_taken_up": {"[CoCl2]2(g)": -11, "AlCl3(g)": 10, "HCN(g)": 3.9, "CoCl2(g)": -1.9, "Al(N(CH3)2)Cl2(g)": 1.3, "CH3NCH2(g)": 1.3, "Al(N(CH3)2)2Cl(g)": 0.12}, "left_after_its_purge": {"Cl*": 8.8, "AlCl3*": 2.4, "H*": 0.82, "NH*": 0.77, "N*": 0.17}, "change_in_solids": {"Co(s)": 32, "CoAl(s)": -7.5}}, {"dose": "Al(N(CH3)2)3", "gases_given_off_less_taken_up": {"CH3NCH2(g)": 120, "H2(g)": 61, "[Al(N(CH3)2)3]2(g)": -21, "Al(N(CH3)2)2Cl(g)": 5.7, "Al(N(CH3)2)3(g)": -3.9, "Al(N(CH3)2)Cl2(g)": 2.1, "AlCl3(g)": 1.5}, "left_after_its_purge": {"H*": 4.4, "CH3NCH*": 4.0, "Al(N(CH3)2)*": 2.8, "Al*": 2.2, "AlCl*": 1.7}, "change_in_solids": {"CoAl(s)": 32, "Co(s)": -32}}, {"dose": "H2", "gases_given_off_less_taken_up": {"CH4(g)": 4.1, "CH3NCH2(g)": 0.17, "H2(g)": -0.15, "HCN(g)": 0.076, "C2H4(g)": 0.035}, "left_after_its_purge": {"H*": 4.4, "CN*": 3.9, "Al*": 2.7, "Al(N(CH3)2)*": 2.3, "AlCl*": 1.7, "NH*": 0.83}, "change_in_solids": {}}]}, "simulated_window_up_to_400_°C": {"rev-vdW-DF2": "175 °C", "r²SCAN+rVV10": "225 °C", "optB88-vdW": "none", "RPBE": "none", "agreement": "The functionals disagree on whether there is one.", "rev-vdW-DF2, if every adsorbate crowds every other": "none", "rev-vdW-DF2, if a metal atom can join or leave the film with one halogen, as at a kink": "175 °C", "caveat": "Within rev-vdW-DF2's window, a long dose of the precursor by itself favours solid CoCl2. So it would condense at this pressure.", "solids_within_a_cycle": "At 175 °C rev-vdW-DF2 favours solid CoCl2 after CoCl2, by 0.05 eV an atom; and C after Al(N(CH3)2)3, by 1.14 eV an atom; and AlN after H2, by 0.97 eV an atom. The model keeps such atoms on top, for another dose to remove, so a real film may be less pure, or that solid.", "self-limited growth, without the window's other conditions": {"rev-vdW-DF2": "50 to 175 °C", "r²SCAN+rVV10": "50 to 225 °C", "optB88-vdW": "50 to 200 °C", "RPBE": "200 to 400 °C"}}}